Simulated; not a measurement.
{"formula": "Ti4FeIr5", "space_group": "P4/mmm", "property": "Mössbauer parameters", "of": {"nucleus": "193Ir"}, "method": {"name": "r²SCAN", "program": "dft", "known_error": "These runs use the DFT code's usual PAW data, as the ground state did."}, "notes": ["The hyperfine field rests on the calculated magnetic order, leaves out its orbital and dipolar parts, which can be as large, and isn't given as a value. It has hardly been tested at this nucleus, and may be several times off.", "Spin–orbit coupling is left out, which can move the gradients at and beside Ir. In our tests it moved some heavy elements' by next to nothing, and Bi's in Bi₂Se₃ by over half.", "The gradients are those of the magnetic state, whose order, uneven filling of the orbitals or slight distortion can give a site a gradient or an asymmetry that the structure's symmetry forbids.", "The remaining notes are on the crystal's structure and ground state.", "r²SCAN puts the magnetic metals Cr, Fe and Co too low in energy beside many of their compounds, so one that has been made can seem unstable, most of all where that element is among its competing phases.", "r²SCAN can give a metal moments that are too large, or that the real one lacks, and can choose the wrong order."], "caution": "The crystal's structure or ground state is in some doubt; see the notes after the results.", "values": {"sites": {"Ir1": {"isomer_shift_mm_per_s": 1.35, "quadrupole_splitting_mm_per_s": -2.46, "Vzz_1e21_V_per_m2": -15.9, "asymmetry": 0, "Vzz_axis": "along c (towards a neighbouring Ir)", "contact_hyperfine_field_T": null}, "Ir2": {"isomer_shift_mm_per_s": 1.05, "quadrupole_splitting_mm_per_s": -3.89, "Vzz_1e21_V_per_m2": -25.2, "asymmetry": 0, "Vzz_axis": "along c (towards a neighbouring Ir)", "contact_hyperfine_field_T": null}, "Ir3": {"isomer_shift_mm_per_s": 1.27, "quadrupole_splitting_mm_per_s": -2.62, "Vzz_1e21_V_per_m2": -17.0, "asymmetry": 0, "Vzz_axis": "along c (towards a neighbouring Ir)", "contact_hyperfine_field_T": null}}, "mean_isomer_shift_mm_per_s": 1.2}, "structure": {"cell": {"a": 3.184, "c": 14.448}, "sites": [["Ti", "2g", 0, 0, 0.1881], ["Ti", "2g", 0, 0, 0.3971], ["Fe", "1a", 0, 0, 0], ["Ir", "1d", 0.5, 0.5, 0.5], ["Ir", "2h", 0.5, 0.5, 0.0966], ["Ir", "2h", 0.5, 0.5, 0.2972]], "relaxed_in": "r²SCAN", "starting_structure": "a calculated one from the Alexandria database"}, "ground_state": {"method": "r²SCAN", "program": "dft", "energy_above_hull_meV_per_atom": 86, "magnetic_order": "ferromagnetic", "kind_of_order_is_decided_in_this_method": false}, "notes_on_the_results": {"notes": ["The parameters are for atoms at rest. Velocities are for the γ ray of 73 keV. The splitting has the sign of eQVzz, for the ground level's tabulated quadrupole moment Q of +751 mb (Stone, IAEA, INDC(NDS)-0833, 2021). A site's number counts its element's sites in the structure's order.", "At Ir1 the calculation gives a contact hyperfine field of −5.1 T, counted as positive along the crystal's net spin moment.", "At Ir2 the calculation gives a contact hyperfine field of +11.7 T, counted as positive along the crystal's net spin moment.", "At Ir3 the calculation gives a contact hyperfine field of +3.2 T, counted as positive along the crystal's net spin moment.", "By Löwdin's projections in the DFT code, Ir1's d orbitals hold 8.02 electrons, and dxy + dx²−y² − (dxz + dyz)/2 − dz² is +0.07, with z along the axis of Vzz; Ir2's d orbitals hold 8.06 electrons, and dxy + dx²−y² − (dxz + dyz)/2 − dz² is −0.02, with z along the axis of Vzz; Ir3's d orbitals hold 8.02 electrons, and dxy + dx²−y² − (dxz + dyz)/2 − dz² is +0.07, with z along the axis of Vzz. These counts move charge from anions to cations, so they compare only between sites with like neighbours, and to about 0.03 electron. A positive imbalance makes Vzz more positive, but uneven p orbitals, which aren't counted, often outweigh it.", "The isomer shift is against Ir metal, from the density at the nucleus by a straight line that is fitted to the measured shifts of 7 sites. So few sites make the known error itself unsure, and five of them are complex ions, which we calculated in salts of our own choice.", "The remaining notes are on the crystal's structure and ground state.", "The magnetic order is undecided, since the lowest states are too close to rank with confidence."]}, "run_times": {"this_property": ["r²SCAN single point with electric field gradients (10 atoms, 2,592 k-points, spin-polarised): 65 s on 16 vCPUs (Intel Xeon).", "r²SCAN single point with electric field gradients on a coarser k-mesh as a check (10 atoms, 1,176 k-points, spin-polarised): 98 s on 4 vCPUs (Intel Xeon).", "r²SCAN single point (10 atoms, 676 k-points, spin-polarised): 40 s on 16 vCPUs (Intel Xeon).", "Together these used 35 vCPU-minutes."]}}